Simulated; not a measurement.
{"formula": "InTeSe3", "space_group": "P2_1/m", "property": "plasma frequency and Fermi velocity", "method": {"name": "r²SCAN+rVV10", "program": "The DFT code and BoltzTraP2 26.3.1", "known_error": "In our tests on 28 metals, its plasma frequencies missed the measured ones by 13% in the median and were mostly too high, most of all in the magnets Fe and FeSn, at 1.7 and 2.6 times the measured."}, "notes": ["BoltzTraP2 interpolated the bands from 12005 irreducible k-points. The sums over the Fermi surface are at 300 K, without spin–orbit coupling. The plasma frequency is Drude's, unscreened. All electrons are taken to have one mean free path λ, which isn't calculated. Correlations that make electrons heavier are left out."], "caution": "Some of these results are doubtful; see the notes after them.", "structure": {"cell": {"a": 6.946, "b": 3.886, "c": 10.322, "beta": 91.99}, "sites": [["In", "2e", 0.2238, 0.25, 0.0189], ["Te", "2e", 0.3396, 0.25, 0.6468], ["Se", "2e", -0.0729, 0.25, 0.8403], ["Se", "2e", 0.5812, 0.25, 0.142], ["Se", "2e", 0.7506, 0.25, 0.5204]], "relaxed_in": "r²SCAN+rVV10", "starting_structure": "a calculated one from the Alexandria database"}, "values": {"plasma_frequency_eV": 1.32, "rms_fermi_velocity_1e5_m_per_s": 4.31, "resistivity_times_mean_free_path_1e-16_ohm_m2": 125, "lowest_plasma_frequency_eV": 0.25, "highest_plasma_frequency_eV": 2.09, "resistivity_times_mean_free_path_along_best_axis_1e-16_ohm_m2": 50.6, "resistivity_times_mean_free_path_along_worst_axis_1e-16_ohm_m2": null}, "ground_state": {"method": "r²SCAN+rVV10", "program": "dft", "energy_above_hull_meV_per_atom": 63, "magnetic_order": "none"}, "notes_on_the_results": {"notes": ["The plasma frequency is 2.09 eV along b, 0.88 at 3° from a and 0.25 at 3° from the normal to the ab plane, with a root mean square of 1.32.", "The resistivity times λ is 50.6 × 10⁻¹⁶ Ω m² along b, 256 at 3° from a and 2700 at 3° from the normal to the ab plane, with a harmonic mean of 125. A product of over 999 isn't given as a value, since it is only rough, and the k-mesh's noise can make it far too low.", "In this method it has few carriers, whose number rests on a slight overlap of the bands, so these figures are only rough.", "The remaining notes are on the crystal's structure and ground state.", "The crystal's relaxation moved far from the starting structure."]}, "run_times": {"this_property": ["r²SCAN+rVV10 single point with band energies, 17 runs (10 atoms, 168 k-points): from 15 s (bands at 80 k-points) to 2.0 min (bands at 2,001 k-points) on 16 vCPUs (AMD EPYC), summing to 19 min.", "BoltzTraP2, band interpolation and Boltzmann transport, 4 runs (10 atoms, 2 bands): from 2 s (80 irreducible k-points) to 12 s (1,494 irreducible k-points) on 4 vCPUs (Intel Xeon), summing to 20 s.", "BoltzTraP2, band interpolation and Boltzmann transport, 2 runs (10 atoms, 2 bands): 1.8 min (4,216 irreducible k-points) and 7.0 min (12,005 irreducible k-points) on 32 vCPUs.", "Together these used 9.6 vCPU-hours."]}}